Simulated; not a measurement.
{"formula": "AgBSe2", "space_group": "C2/m", "property": "electronic permittivity and Born charges", "method": {"name": "HSE06 perturbation theory, with the ions held, on the structure from r²SCAN+rVV10", "program": "dft", "known_error": "In our tests of HSE06 on 19 crystals without moments, the electronic permittivity was typically 2% from the measured one, and at worst 35% too low."}, "notes": ["The indices and the reflectance, at normal incidence, hold well below the gap and above the vibrations, and the polarisability is by Clausius and Mossotti's relation. A single permittivity is a mean over directions, and the single index and the reflectance follow from the mean electronic permittivity. The principal indices are listed lowest first, and the birefringence is their spread.", "Tensors have x along a and y in the plane of a and b, and a Born tensor is that of the atom at its site's listed position, with a row for each direction of the field. An element's sites are numbered in the structure's order.", "The structure's stability wasn't tested in HSE06.", "The remaining notes are on the crystal's structure and ground state.", "r²SCAN+rVV10 puts Cu's and Ag's filled d levels too high, so such a compound's gap is typically 0.6 to 1.1 eV too narrow, and can close."], "caution": "Some of these results are doubtful; see the notes after them.", "structure": {"cell": {"a": 11.867, "b": 8.044, "c": 4.133, "beta": 102.74}, "sites": [["Ag", "4e", 0.25, 0.25, 0], ["B", "4i", 0.0965, 0, 0.4394], ["Se", "4h", 0, 0.1937, 0.5], ["Se", "4i", 0.2532, 0, 0.3834]], "relaxed_in": "r²SCAN+rVV10", "starting_structure": "a calculated one from the Alexandria database"}, "values": {"electronic_permittivity": 5.27, "refractive_index": 2.29, "principal_refractive_indices": [2.132, 2.305, 2.437], "birefringence": 0.306, "reflectance_below_the_gap": 0.154, "electronic_polarisability_Å3_per_formula_unit": 13.5, "electronic_permittivity_tensor": [[5.69, 0, -0.53], [0, 5.31, 0], [-0.53, 0, 4.79]], "born_charges_e": [{"site": "Ag", "mean": 1.05, "tensor": [[0.8, 0.55, 0.12], [0.44, 1.15, 0.06], [0, 0.12, 1.19]]}, {"site": "B", "mean": 1.19, "tensor": [[2.83, 0, -0.64], [0, 0.66, 0], [-0.89, 0, 0.08]]}, {"site": "Se1", "mean": -0.89, "tensor": [[-1.56, 0, 0.19], [0, -0.88, 0], [0.23, 0, -0.22]]}, {"site": "Se2", "mean": -1.35, "tensor": [[-2.06, 0, 0.33], [0, -0.93, 0], [0.66, 0, -1.06]]}]}, "ground_state": {"method": "r²SCAN+rVV10", "program": "dft", "energy_above_hull_meV_per_atom": 124, "magnetic_order": "none"}, "notes_on_the_results": {"notes": ["Light that passes straight through the layers has indices of 2.305 and 2.433, which differ by 0.128.", "Where the gap without exact exchange is narrow or closed, as it is here, HSE06's electronic permittivity can be far off.", "The remaining notes are on the crystal's structure and ground state.", "The crystal's relaxation began in space group P1 with 8 atoms in the primitive cell, and ended within 0.03 Å of the higher symmetry of space group C2/m.", "Another structure of this formula, one built by analogy with a form of CuBSe₂, in space group I-42d, lies 78 meV per atom below the crystal."]}, "run_times": {"this_property": ["HSE06 single point (8 atoms, 48 k-points): 18 s on 16 vCPUs (Intel Xeon).", "HSE06 DFPT permittivity and Born charges with their ground state (8 atoms, 48 k-points, further k-points of its own for the field's response): 8.7 min on 16 vCPUs (Intel Xeon).", "Together these used 2.4 vCPU-hours."]}}